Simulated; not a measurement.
{"formula": "Au2Ga", "space_group": "P2_1/m", "property": "electric field gradients and quadrupole couplings", "method": {"name": "r²SCAN", "program": "dft", "known_error": "These runs use's own PAW data, which differ from the ground state's."}, "notes": ["The gradients are for atoms at rest. Vzz is the tensor's principal value of largest size. A coupling is the size of eQVzz/h, for the isotope's tabulated quadrupole moment Q (Stone, IAEA, INDC(NDS)-0833, 2021). A site's number counts its element's sites in the structure's order.", "Spin–orbit coupling is left out, which can move the gradients at and beside Au. In our tests it moved some heavy elements' by next to nothing, and Bi's in Bi₂Se₃ by over half."], "caution": "Some of these results are doubtful; see the notes after them.", "structure": {"cell": {"a": 5.614, "b": 3.603, "c": 5.635, "beta": 105.03}, "sites": [["Au", "2e", 0.1667, 0.25, 0.4158], ["Au", "2e", 0.1902, 0.25, 0.9203], ["Ga", "2e", 0.5807, 0.25, 0.7599]], "relaxed_in": "r²SCAN", "starting_structure": "a calculated one from the Alexandria database"}, "values": {"sites": {"Au1": {"Vzz_1e21_V_per_m2": -18.8, "asymmetry": 0.38, "Vzz_axis": "along c (towards a neighbouring Au)", "isotope": "197Au", "quadrupole_coupling_size_MHz": 249, "highest_NQR_line_MHz": 127}, "Au2": {"Vzz_1e21_V_per_m2": -23.0, "asymmetry": 0.29, "Vzz_axis": "along c (towards a neighbouring Au)", "isotope": "197Au", "quadrupole_coupling_size_MHz": 305, "highest_NQR_line_MHz": 155}, "Ga": {"Vzz_1e21_V_per_m2": -4.25, "asymmetry": 0.24, "isotope": "69Ga", "quadrupole_coupling_size_MHz": 17.6, "highest_NQR_line_MHz": 8.88}}}, "ground_state": {"method": "r²SCAN", "program": "dft", "energy_above_hull_meV_per_atom": 3, "magnetic_order": "none"}, "notes_on_the_results": {"notes": ["By Löwdin's projections in the DFT code, Au1's d orbitals hold 9.65 electrons, and dxy + dx²−y² − (dxz + dyz)/2 − dz² is +0.01, with z along the axis of Vzz; Au2's d orbitals hold 9.66 electrons, and dxy + dx²−y² − (dxz + dyz)/2 − dz² is +0.02, with z along the axis of Vzz. These counts move charge from anions to cations, so they compare only between sites with like neighbours, and to about 0.03 electron. A positive imbalance makes Vzz more positive, but uneven p orbitals, which aren't counted, often outweigh it.", "The gradient at Au1 and Au2 is less sure than the known error says. Those of linear gold(I) were 11 to 38% too small, and those of square-planar gold(III) up to 1.9 mm/s off, most of all where the measured one is near zero.", "At Ga, a coarser mesh of k-points may change the gradient by up to a quarter, or by 0.04 × 10²¹ V/m² where it is small."]}, "run_times": {"this_property": ["r²SCAN single point with electric field gradients (6 atoms, 3,456 k-points): 70 s on 16 vCPUs (Intel Xeon).", "r²SCAN single point with electric field gradients on a coarser k-mesh as a check (6 atoms, 1,620 k-points): 76 s on 4 vCPUs (Intel Xeon).", "r²SCAN single point (6 atoms, 756 k-points): 44 s on 4 vCPUs (Intel Xeon).", "Together these used 27 vCPU-minutes."]}}